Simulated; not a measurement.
{"formula": "Rh13Ir3", "space_group": "Amm2", "property": "plasma frequency and Fermi velocity", "method": {"name": "r²SCAN", "program": "The DFT code and BoltzTraP2 26.3.1", "known_error": "In our tests on 28 metals, its plasma frequencies missed the measured ones by 13% in the median and were mostly too high, most of all in the magnets Fe and FeSn, at 1.7 and 2.6 times the measured."}, "notes": ["The sums over the Fermi surface are at 300 K, without spin–orbit coupling. The plasma frequency is Drude's, unscreened. All electrons are taken to have one mean free path λ, which isn't calculated. Correlations that make electrons heavier are left out."], "caution": "Some of these results are doubtful; see the notes after them.", "values": {"plasma_frequency_eV": 6.22, "rms_fermi_velocity_1e5_m_per_s": 3.86, "resistivity_times_mean_free_path_1e-16_ohm_m2": 5.48, "lowest_plasma_frequency_eV": 5.2, "highest_plasma_frequency_eV": 7.19, "resistivity_times_mean_free_path_along_best_axis_1e-16_ohm_m2": 4.01, "resistivity_times_mean_free_path_along_worst_axis_1e-16_ohm_m2": 7.96}, "structure": {"cell": {"a": 5.413, "b": 8.733, "c": 9.378}, "sites": [["Rh", "2a", 0, 0, 0], ["Rh", "2a", 0, 0, 0.4969], ["Rh", "2b", 0.5, 0, 0.497], ["Rh", "4c", 0.2512, 0, 0.7487], ["Rh", "4d", 0, 0.2501, 0.1654], ["Rh", "4e", 0.5, 0.2483, 0.1646], ["Rh", "8f", 0.2498, 0.2492, 0.9149], ["Ir", "2b", 0.5, 0, 0.9995], ["Ir", "4c", 0.2501, 0, 0.2484]], "relaxed_in": "r²SCAN", "starting_structure": "a calculated one from the Alexandria database"}, "ground_state": {"method": "r²SCAN", "program": "dft", "energy_above_hull_meV_per_atom": 54, "magnetic_order": "none"}, "notes_on_the_results": {"notes": ["The plasma frequency is 7.19 eV along b, 6.12 along a and 5.20 along c, with a root mean square of 6.22. On their own k-mesh, these sums have 1.38 states per eV and atom at the Fermi level.", "The resistivity times λ is 4.01 × 10⁻¹⁶ Ω m² along b, 5.80 along a and 7.96 along c, with a harmonic mean of 5.48.", "A check of the slopes at some points suggests that the interpolation makes the plasma frequency about 3% too low."]}, "run_times": {"this_property": ["r²SCAN single point with band energies, 59 runs (16 atoms, 200 k-points): from 19 s (bands at 64 k-points) to 3.5 min (bands at 566 k-points) on 16 vCPUs, summing to 2.0 h.", "BoltzTraP2, band interpolation and Boltzmann transport, 5 runs (16 atoms): from 5 s (22 bands, 425 irreducible k-points) to 70 s (22 bands, 2,892 irreducible k-points) on 4 vCPUs (AMD EPYC), summing to 98 s.", "BoltzTraP2, band interpolation and Boltzmann transport, 2 runs (16 atoms, 22 bands): 4.5 min (7,578 irreducible k-points) and 19 min (15,831 irreducible k-points) on 32 vCPUs.", "Together these used 44 vCPU-hours."]}}